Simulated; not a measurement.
{"formula": "MgTiNi2Sn2", "space_group": "R3m", "property": "orbital make-up of the electronic states", "method": {"name": "r²SCAN, with Löwdin's projections of the states", "program": "our DFT code", "known_error": "In our tests on 61 crystals, our DFT code and VASP agreed within 0.05 eV on a centre and 1 point on a share nine times in ten, but another choice of orbitals often changes a share by 10 to 60% of itself, and typically moves a centre by 0.1 eV, or by 0.3 for an early metal's d and 0.7 for a metal's p."}, "notes": ["Our DFT code projects the states on free atoms' orbitals, made orthogonal by Löwdin's method, and our own script averages over energy, so counts and shares are approximate.", "A shell's centre is the mean energy of the middle 80% of its filled states, over all its element's atoms, and its marks are the means around their 10% and 90% points. Its count includes its share of the bonds, so a formally empty shell has one too.", "Energies are from the Fermi level, and states are counted down to −12 eV, or −17 for Ti 3d, Sn 5s and Sn 5p. A shell may have gaps between its marks, so its centre is a mean and needn't be a level. Weight in a distant band can pull a mark far out, and the centre too.", "Densities of states are of both spins, and are converged to about 5%, except beside narrow peaks and in dips. Those at the Fermi level are averaged over about 0.1 eV, so beside a steep edge they take in its tail.", "The rest of the states lies in shells that aren't named, such as most elements' outer s, or in no orbital, as between the atoms. Most metals' empty p shells aren't projected on, so their neighbours' counts and shares take in part of that weight.", "These states are calculated without spin–orbit coupling, which would split Sn 5p."], "values": {"filled_shells": {"Ti 3d": {"electrons_per_atom": 2.8, "centre_eV": -1.58, "lower_mark_eV": -4.3, "upper_mark_eV": -0.2}, "Ni 3d": {"electrons_per_atom": 8.9, "centre_eV": -1.95, "lower_mark_eV": -2.9, "upper_mark_eV": -1.0}, "Sn 5s": {"electrons_per_atom": 1.5, "centre_eV": -7.54, "lower_mark_eV": -9.0, "upper_mark_eV": -3.4}, "Sn 5p": {"electrons_per_atom": 3.4, "centre_eV": -2.64, "lower_mark_eV": -4.8, "upper_mark_eV": -0.5}}, "states_at_the_fermi_level_per_eV_per_atom": 0.68, "mean_states_per_eV_per_atom_in_ranges_from_the_fermi_level": {"−1.5 to 0 eV": 0.8, "−0.3 to 0 eV": 0.71, "0 to 0.3 eV": 0.54, "0 to 1.5 eV": 0.41}, "shares_at_the_fermi_level_percent": {"Sn 5p": 34, "Ti 3d": 30, "Ni 3d": 24, "Sn 5s": 1, "the rest": 10}, "states_at_the_fermi_level_per_eV_per_atom_of_its_element": {"Ti 3d": 1.22, "Ni 3d": 0.49, "Sn 5s": 0.029, "Sn 5p": 0.7}}, "structure": {"cell": {"a": 4.217, "c": 20.999}, "sites": [["Mg", "3a", 0, 0, 0], ["Ti", "3a", 0, 0, 0.4949], ["Ni", "3a", 0, 0, 0.1258], ["Ni", "3a", 0, 0, 0.6174], ["Sn", "3a", 0, 0, 0.2458], ["Sn", "3a", 0, 0, 0.7475]], "relaxed_in": "r²SCAN", "starting_structure": "a calculated one, made by putting other elements into a structure from the Materials Project or the Crystallography Open Database and relaxing it with the learned potential PET-OMat"}, "ground_state": {"method": "r²SCAN", "program": "our DFT code", "energy_above_hull_meV_per_atom": 64, "magnetic_order": "none"}, "notes_on_the_results": {"notes": ["Within 1.5 eV of the Fermi level the density of states, per eV and atom and averaged over about 0.1 eV, is highest (1.45) at the lower end of that range. Within 1.5 eV of the Fermi level it is lowest (0.079) at +1.00 eV."]}, "run_times": {"this_property": ["Our DFT code, r²SCAN single point with density of states (6 atoms, 10×10×10 k-mesh, 18×18×18 k-mesh for the density of states): 33 s on 16 vCPUs (AMD EPYC)."]}}